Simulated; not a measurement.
{"formula": "UB2C", "space_group": "Pmma", "property": "electric field gradients and quadrupole couplings", "method": {"name": "r²SCAN", "program": "dft", "known_error": "In our tests on 74 crystals, none a known magnet or with a U, 83 quadrupole couplings lay typically 10% from the measured ones, but small ones can be far off, and in four salts with nearly degenerate d orbitals Fe's Mössbauer splittings were mostly 1.6 to 3 times too large."}, "notes": ["The gradients are for atoms at rest. Vzz is the tensor's principal value of largest size. A coupling is the size of eQVzz/h, for the isotope's tabulated quadrupole moment Q (Stone, IAEA, INDC(NDS)-0833, 2021).", "Spin–orbit coupling is left out, which can move the gradients at and beside U. In our tests it moved some heavy elements' by next to nothing, and Bi's in Bi₂Se₃ by over half.", "The gradients are those of the magnetic state, whose order, uneven filling of the orbitals or slight distortion can give a site a gradient or an asymmetry that the structure's symmetry forbids. Where it makes a site's atoms differ, the largest is given. An NQR line leaves out the hyperfine field of that order, which would split it.", "The remaining notes are on the crystal's structure and ground state.", "A partly filled 5f shell has several states in r²SCAN, and a calculation can end in one that is up to 0.1 eV per atom above the lowest, with another gap and another ranking of the magnetic orders. In our tests, r²SCAN's volumes for metals with moments on uranium ran from 4% too small to 7% too large. In our tests against measurement, r²SCAN bound uranium's carbides too weakly, by 0.05 to 0.3 eV per atom, and most where they have least carbon.", "DFT can miss strong correlation in the 5f bands of uranium, so the real states at the Fermi level may be quite different.", "r²SCAN can give a metal moments that are too large, or that the real one lacks, and can choose the wrong order."], "caution": "Some of these results are doubtful; see the notes after them.", "values": {"sites": {"U": {"Vzz_1e21_V_per_m2": null}, "B": {"Vzz_1e21_V_per_m2": -0.78, "asymmetry": 0.71, "Vzz_axis": "towards a neighbouring C", "isotope": "11B", "quadrupole_coupling_size_MHz": 0.768, "highest_NQR_line_MHz": 0.415}, "C": {"Vzz_1e21_V_per_m2": 1.46, "asymmetry": 0.66}}}, "structure": {"cell": {"a": 6.069, "b": 3.527, "c": 4.13}, "sites": [["U", "2e", 0.25, 0, 0.2076], ["B", "4j", 0.0968, 0.5, 0.663], ["C", "2b", 0, 0.5, 0]], "relaxed_in": "r²SCAN", "starting_structure": "a calculated one from the Materials Project"}, "ground_state": {"method": "r²SCAN", "program": "dft", "energy_above_hull_meV_per_atom": 1, "magnetic_order": "antiferromagnetic"}, "notes_on_the_results": {"notes": ["In 10²¹ V/m², Vzz comes out as +22.4 (asymmetry 0.34) at U. That isn't given as a value, since the f shell may be partly filled, and this calculation can't be relied on for which of its orbitals are filled.", "By Löwdin's projections, B's p orbital along the axis of Vzz holds 0.81 electrons, and the two across it 0.80 each on average. These counts move charge from anions to cations, so they compare only between sites with like neighbours, and to about 0.03 electron. In our tests an imbalance of under 0.2 electron followed the gradient poorly.", "At C, a coarser mesh of k-points may change the gradient by up to a quarter, or by 0.04 × 10²¹ V/m² where it is small.", "The remaining notes are on the crystal's structure and ground state.", "The ground state's moments on uranium are the spins alone, without the orbital moments that spin–orbit coupling brings. The real moments on uranium, and their order, may be quite different, and in many such metals they vanish.", "Spin–orbit coupling takes the ground state's density of states at the Fermi level from 0.43 to 0.53 per eV per atom."]}, "run_times": {"this_property": ["r²SCAN single point with electric field gradients, 2 runs (8 atoms, spin-polarised): 87 s (2,002 k-points) and 2.5 min (4,420 k-points) on 16 vCPUs (AMD EPYC).", "r²SCAN single point (8 atoms, 972 k-points, spin-polarised): 45 s on 16 vCPUs (AMD EPYC).", "Together these used 75 vCPU-minutes."]}}